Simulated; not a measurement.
{"formula": "Be3Al2Si6O18", "space_group": "P6/mcc", "property": "relaxed structure and ground state", "method": {"name": "PBE+D3", "program": "dft", "in_general": "The crystal is relaxed with density functional theory in a plane-wave PAW code, using PBE+D3, with spin. That is PBE, a GGA functional, with the D3(BJ) correction for dispersion forces. DFT starts from a learned potential's guess (PET-MAD or PET-OMat) where that lies near the starting structure, and from the starting structure too where the guess goes far. A few collinear magnetic orders are tried wherever a moment survives, and the relaxation keeps the starting symmetry unless such an order lowers it. All this is at 0 K, for perfectly ordered crystals, without zero-point energy, spin–orbit coupling or a Hubbard U."}, "values": {"volume_Å3_per_atom": 11.85, "density_g_per_cm3": 2.6, "formation_energy_eV_per_atom": -2.839, "band_gap_eV": 5.41, "least_direct_gap_eV": 5.48, "magnetic_order": "none"}, "structure": {"cell": {"a": 9.268, "c": 9.237}, "sites": [["Be", "6f", 0.5, 0, 0.25], ["Al", "4c", "1/3", "2/3", 0.25], ["Si", "12l", 0.1153, 0.3877, 0], ["O", "12l", 0.0738, 0.7644, 0], ["O", "24m", 0.1449, 0.4988, 0.1458]], "relaxed_in": "PBE+D3", "starting_structure": "a measured one from the Crystallography Open Database", "before_relaxation": {"space_group": "P6/mcc", "cell": {"a": 9.208, "c": 9.188}, "sites": [["Be", "6f", 0.5, 0, 0.25], ["Al", "4c", "1/3", "2/3", 0.25], ["Si", "12l", 0.1159, 0.3876, 0], ["O", "12l", 0.0734, 0.7631, 0], ["O", "24m", 0.1456, 0.4985, 0.1453]]}}, "measured": ["Measured at an unlisted temperature: a = 9.208 Å and c = 9.188 Å (Hazen et al., American Mineralogist 71, 977, 1986; COD 9001018). The relaxed volume is 1.9% larger. In the measured cell, the relaxed fractional coordinates put every atom within 0.02 Å of its measured place."], "notes_on_the_results": {"notes": ["Relaxed Be₃Al₂Si₆O₁₈: space group P6/mcc, 58 atoms in the primitive cell, 11.85 Å³ per atom, 2.60 g/cm³", "Neighbours: Be has 4 O at 1.66 Å [BeO₄, with angles of 91, 109 and 131°]. Al has 6 O at 1.92 Å [AlO₆ octahedron, angles 76 to 97°]. Si has 4 O (2 at 1.61 and 2 at 1.63 Å) [SiO₄ tetrahedron]. O1 has 2 Si at 1.61 Å (168° apart). O2 has 1 Si at 1.63 Å, 1 Be at 1.66 Å and 1 Al at 1.92 Å. The shortest Be–Al distance is 2.68 Å, Be–Si 2.94 Å, Si–Si 3.20 Å and Al–Si 3.30 Å.", "Formation energy: −2.839 eV per atom, from hcp Be (space group P6_3/mmc), fcc Al (space group Fm-3m), Si (space group Fd-3m) and O₂ molecules.", "Magnetism: no moments survive from a start with parallel spins.", "Band gap (PBE+D3): 5.41 eV, indirect, from K to Γ. The least direct gap is 5.48 eV, at Γ."]}, "run_times": {"this_calculation": ["The learned potential PET-MAD, first guess at the structure, which DFT may not use (58 atoms): 14 s on 4 vCPUs (Intel Xeon).", "PBE+D3 single point (58 atoms, 3×3×3 k-mesh, spin-polarised): 10 s on 16 vCPUs (AMD EPYC).", "PBE+D3 single point (58 atoms, 4×4×4 k-mesh): 16 s on 4 vCPUs (AMD EPYC).", "PBE+D3 relaxation (58 atoms, 3×3×3 k-mesh, 6 steps): 22 s on 16 vCPUs (AMD EPYC).", "PBE+D3 single point with band energies, 3 runs (58 atoms, 3×3×3 k-mesh): from 8 s (bands at 12 k-points) to 17 s (bands at 40 k-points) on 16 vCPUs (AMD EPYC), summing to 33 s.", "s-dftd3, D3 dispersion energies at several volumes (58 atoms): 1 s on 4 vCPUs (AMD EPYC).", "Together these used 19 vCPU-minutes."]}}